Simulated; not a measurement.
{"formula": "FrKMnCl4", "space_group": "P2_1/m", "property": "magnetic ground state among collinear orders", "method": {"name": "r²SCAN+U+rVV10 (U = 1.7 eV on Mn)", "program": "dft", "known_error": "On oxides and halides with a U in our tests, it told rightly whether a magnet has a net moment or is an antiferromagnet in 158 of 184, missed measured ordered moments by 0.3 μB on average, and gave an order to 10 of 11 that really have none."}, "notes": ["The moments are spins alone, and a site's is that within a sphere whose radius is about 0.4 of its atom's shortest bond.", "A label such as Cl1 counts that element's sites, in the structure's order.", "The values with spin–orbit coupling rest on a further run, with no atom moved and the spins started along c. All the others leave it out.", "Nearly all the compounds of Fr from which the hull is built are copies of like elements' compounds, so a missing competing phase is likelier than usual.", "In our tests on five chlorides and bromides, the gap in r²SCAN with a U was up to 1.5 eV too narrow."], "caution": "Some of these results are doubtful; see the notes after them.", "structure": {"cell": {"a": 6.426, "b": 7.241, "c": 10.213, "beta": 113.92}, "sites": [["Fr", "2e", 0.1586, 0.25, 0.4066], ["K", "2e", 0.3113, 0.25, 0.9732], ["Mn", "2e", 0.6709, 0.25, 0.7897], ["Cl", "2e", 0.8897, 0.25, 0.6555], ["Cl", "2e", 0.8786, 0.25, 0.0406], ["Cl", "4f", 0.5652, 0.489, 0.2561]], "relaxed_in": "r²SCAN+U+rVV10 (U = 1.7 eV on Mn)", "starting_structure": "a guess, made by putting other elements into another crystal's structure, with its cell estimated from like compounds, by learned potentials and a fit to DFT's volumes"}, "values": {"magnetic_order": "antiferromagnetic", "kind_of_order_is_decided_in_this_method": true, "net_moment_μB_per_formula_unit": 0.0, "site_moments_μB": {"Mn": [4.27, -4.27], "Cl1": [0.04, -0.04], "Cl2": [0.04, -0.04], "Cl3": [0.04, -0.04]}, "with_spin_orbit": {"sizes_of_spin_moments_μB": {"Mn": 4.27}}, "without_it_on_the_same_k_points": {"sizes_of_spin_moments_μB": {"Mn": 4.27}}, "list_of_orders": [{"order": "spins opposed in half of the Mn–Mn pairs at 5.89 Å, none at 6.43 Å and half at 6.51 Å", "energy_meV_per_magnetic_atom": -0.6}, {"order": "the ground state's order (spins opposed in all of the Mn–Mn pairs at 5.89 Å, none at 6.43 Å and all at 6.51 Å)", "energy_meV_per_magnetic_atom": -0.6}, {"order": "spins opposed in half of the Mn–Mn pairs at 5.89 Å, all at 6.43 Å and half at 6.51 Å", "energy_meV_per_magnetic_atom": -0.5}, {"order": "spins opposed in all of the Mn–Mn pairs at 5.89 Å, none at 6.43 Å and none at 6.51 Å", "energy_meV_per_magnetic_atom": -0.5}, {"order": "parallel spins", "energy_meV_per_magnetic_atom": 0}]}, "ground_state": {"method": "r²SCAN+U+rVV10", "program": "dft", "energy_above_hull_meV_per_atom": 52}, "notes_on_the_results": {"notes": ["By their coarse meshes of k-points, the list's energies can be several meV off.", "The lowest orders that were compared lie within 1 meV per magnetic atom of each other, so in this method the crystal would order only below about 10 K, if at all, unless other pairs of spins couple more strongly.", "The crystal's relaxation moved far from the starting structure.", "Spins are opposed in all of the Mn–Mn pairs at 5.89 Å and in none at 6.43 Å. The spins form alternating (001) layers, 3.9 to 5.4 Å apart.", "This is the lowest state found from 15 collinear starts. The list's distances and energies, per Mn, are from rougher runs with fewer k-points, on the structure relaxed from parallel spins. With the full k-points, and relaxed only where that promised a gain, this state lies 0.6 meV per Mn below parallel spins. Relaxing this order promised next to no gain, so its structure is the one to which the parallel start relaxed. The list leaves out further states, from −0.3 up."]}}